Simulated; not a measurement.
{"formula": "CsSrYBr6", "space_group": "P-31c", "property": "refractive index and optical absorption", "method": {"name": "r²SCAN+rVV10 by independent particles, moved to HSE06's gap, without excitons, local fields, phonons or spin–orbit coupling", "program": "dft", "known_error": "In our tests on 54 crystals with direct gaps over 1.2 eV, it missed the refractive index measured below the gap by 3% on average, while Abbe numbers were about a quarter too high, and absorption near the edge was often only half the measured."}, "notes": ["The onsets rest on HSE06's gap, which is too narrow in such halides, and leave out excitons, which lower a real edge and so take back part of that error. In our tests on five, that gap lay from 1.5 eV under the measured edge of absorption to 0.3 above it.", "Coordinates of k are in the reciprocal axes of the conventional cell.", "The remaining notes are on the crystal's structure and ground state.", "The gap of a halide in r²SCAN+rVV10 is typically 25 to 35% too narrow, by our tests."], "caution": "Some of these results are doubtful; see the notes after them.", "values": {"refractive_index_at_long_wavelengths": 1.69, "electronic_permittivity": 2.84, "refractive_index_at_589_nm": 1.71, "refractive_index_at_589_nm_by_polarisation": {"across c": 1.72, "along c": 1.71}, "birefringence_at_long_wavelengths": 0.006, "birefringence_at_589_nm": 0.006, "abbe_number": 33, "onset_of_direct_absorption_at_1_per_μm_eV": 5.93, "onset_above_band_gap_eV": 0.01, "onset_of_direct_absorption_at_10_per_μm_eV": 5.99, "direct_absorption_at_589_nm_per_μm": 0, "efficiency_of_an_ideal_solar_cell_0.5_μm_thick_by_direct_absorption_percent": 0.0}, "structure": {"cell": {"a": 7.69, "c": 14.588}, "sites": [["Cs", "2b", 0, 0, 0], ["Sr", "2c", "1/3", "2/3", 0.25], ["Y", "2d", "2/3", "1/3", 0.25], ["Br", "12i", 0.0227, 0.3943, 0.6361]], "relaxed_in": "r²SCAN+rVV10", "starting_structure": "a calculated one from the Alexandria database"}, "ground_state": {"method": "r²SCAN+rVV10", "program": "dft", "energy_above_hull_meV_per_atom": 51, "magnetic_order": "none"}, "notes_on_the_results": {"notes": ["Every transition is moved up by 0.79 eV, which makes the least direct gap 5.93 eV, as in HSE06. That is also its band gap, to within 0.02 eV.", "The transition across r²SCAN+rVV10's least direct gap, at a point near k = (0.67, −0.33, 0.23), is weak: its Kane energy 2|p|²/m is 0.16 eV, as a mean over polarisations (0.02 across c and 0.44 along c). Several states lie at each end, and the Kane energy is summed over those at one end. The first transition at that point whose mean Kane energy is 1 eV or more lies 0.27 eV higher. But absorption is strong just above that gap, so the transition across the least direct gap doesn't describe the edge.", "The polarisations' onsets lie close together: their spread, from where one reaches 1 per μm to where all do, is 0.01 eV.", "Up to 13 eV, the mean ε₂, smoothed by 0.1 eV, has peaks of 4.4 at 6.3 eV, 4.3 at 8.7 eV and 2.3 at 11.6 eV.", "Spin–orbit coupling, which is left out, narrows the band gap by 0.10 eV, and may move the onsets by as much."]}, "run_times": {"this_property": ["HSE06 single point with band energies (18 atoms, 12 k-points, bands at 6 k-points): 58 s on 16 vCPUs (Intel Xeon).", "r²SCAN+rVV10 single point with independent-particle optics (18 atoms, 32 k-points, 216 bands, k·p interpolation between the k-points): 1.9 min on 4 vCPUs (Intel Xeon).", "r²SCAN+rVV10 single point with independent-particle optics (18 atoms, 32 k-points, 1 k-point for the optics, 85 empty bands): 54 s on 4 vCPUs (Intel Xeon).", "Together these used 27 vCPU-minutes."]}}